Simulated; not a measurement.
{"formula": "Ca2CuZn2P3", "space_group": "P6_3/mmc", "property": "point defect", "of": {"defect": "Cr on Zn's site"}, "method": {"name": "HSE06 supercell at one k-point, with the atoms held where r²SCAN left them after a search in PBEsol, and corrected for its size", "program": "VASP 6.6.1, with our DFT code for the band gap and the permittivities, our DFT code for the step to the valence-band top, and pydefect 0.10.1 for the correction", "known_error": "Twelve levels of V to Ni in five semiconductors, none an oxide or halide, lay 0.2 eV too near the valence band on average and up to 0.75. Any check of this hybrid's levels against measurement, here or in the notes, used r²SCAN's step from the supercell's highest filled level to the valence-band top. None was repeated with the hybrid's own step, which is used here. That step is calculated in our DFT code, and is taken to be the same in VASP."}, "notes": ["Charges from +4 to −2 were calculated, in a supercell of 112 atoms whose images lie 10.6 Å apart. There, at one mean-value k-point, away from Γ, VASP relaxed 38 defect structures with PBEsol, and then, with r²SCAN, the best at each charge that the defect held. A relaxation stops, often at its first step in the second functional, once it is predicted to gain under 4 meV more in the first or 8 meV in the second, and that gain is counted. One that runs out of steps may have up to 50 meV left. The size correction (after Kumagai and Oba) uses a static permittivity of 16 to 20 by axis.", "Only the nearest neighbours are listed, so longer bonds may be left out."], "caution": "The crystal's structure or ground state is in some doubt; see the notes after the results.", "structure": {"cell": {"a": 4.015, "c": 21.465}, "sites": [["Ca", "4e", 0, 0, 0.1586], ["Cu", "2c", "1/3", "2/3", 0.25], ["Zn", "4f", "1/3", "2/3", 0.5424], ["P", "2d", "1/3", "2/3", 0.75], ["P", "4f", "1/3", "2/3", 0.0749]], "relaxed_in": "r²SCAN", "starting_structure": "a measured one from the Crystallography Open Database"}, "values": {"host_band_gap_eV": 0.88, "stable_charges": [0, -1], "further_charges_may_be_stable": true, "transition_levels": [{"charges": "0/-1", "above_valence_band_eV": 0.01, "below_conduction_band_eV": 0.87}]}, "ground_state": {"method": "r²SCAN", "program": "our DFT code", "energy_above_hull_meV_per_atom": 0, "magnetic_order": "none"}, "notes_on_the_results": {"notes": ["VASP then ran HSE06 on five of the defect's structures and on the perfect cell, with the atoms held. Those are the states that were stable in r²SCAN or might become so, with any other spin that lay lowest in PBEsol but that neither of the two could hold, and the hybrid hasn't tested any other charge. The valence-band top is the perfect cell's highest level, moved by HSE06's own step from its k-point to the true top, and the gap of 0.9 eV is HSE06's by our DFT code. The step from the perfect cell's highest filled level to the valence-band top is 0.50 eV, by two HSE06 runs in our DFT code on r²SCAN's structures: the perfect supercell at its one k-point, and the crystal's own cell on a k-mesh. Having only one k-point shifts that level, usually downwards through the exact exchange, and counting the step from it cancels that error.", "As the Fermi level rises through the gap, the defect's charge goes from 0 to −1. (0/−1) lies 0.01 eV above the valence-band top and 0.87 eV below the conduction-band bottom. No positive state was found to be stable in the gap.", "Counting from the valence-band top, the study from r²SCAN's energies, in the same gap, has (0/−1) at 0.13 eV.", "At a charge of 0, with four unpaired electrons and 93% of the atoms' spin on one Cr, it has 4 P at 2.43 to 2.48 Å and 3 Zn at 2.89 Å, where Zn had 4 P at 2.42 to 2.52 Å and 3 Zn at 2.95 Å. At a charge of −1, with five unpaired electrons and 92% of the atoms' spin on one Cr, it has 4 P at 2.48 to 2.53 Å and 3 Zn at 2.85 Å, where Zn had 4 P at 2.42 to 2.52 Å and 3 Zn at 2.95 Å.", "In HSE06 some of the charge is in a band at a charge of +2 and −2, so those are left out.", "At a charge of +1 the run of a structure that isn't among the stable ones in r²SCAN didn't finish soundly, and is left out.", "Where Cr has a partly filled d or f shell, its levels are less sure, since its structures and spins come from semilocal functionals, and a hybrid too can misplace such a shell. At a charge of +1 a state with three unpaired electrons lay lowest in PBEsol, but had some of its charge in a band. So the one that was kept, with one unpaired electron, may be an excited state, and that charge more stable than it seems.", "At least one of VASP's SCFs in the hybrid diverged. Our script discards such an SCF and tries again, with gentler mixing or else by direct minimisation (ALGO = All), which the inputs here may not show. A retry can fail too, or end in an electronic state that isn't the lowest.", "The remaining notes are on the crystal's structure and ground state.", "In r²SCAN, a gap as narrow as this crystal's is often half the real one, or less."]}, "run_times": {"this_property": ["Our DFT code, r²SCAN single point (16 atoms, 72 k-points): 12 s on 4 vCPUs (AMD EPYC).", "Our DFT code, HSE06 single point with band energies (16 atoms, 98 k-points, bands at 1 k-point): 2.2 min on 16 vCPUs (AMD EPYC).", "Our DFT code, r²SCAN single point with band energies (16 atoms, 98 k-points, bands at 4 k-points): 12 s on 4 vCPUs (AMD EPYC).", "Our DFT code, r²SCAN DFPT Γ-point phonons, permittivity and Born charges with their ground state (16 atoms, 162 k-points, further k-points of its own for the field's response): 1.8 min on 16 vCPUs (AMD EPYC).", "pydefect, finite-size charge corrections, 41 runs: 2 to 4 s each on 4 vCPUs, summing to 1.7 min.", "Our DFT code, HSE06 single point of the perfect supercell for the step to the valence-band top (112 atoms, 1 k-point): 2.0 min on 16 vCPUs (Intel Xeon).", "Our DFT code, HSE06 single point with band edges for the step to the valence-band top (16 atoms, 98 k-points): 67 s on 16 vCPUs (Intel Xeon).", "Its runs, timed or not, include those on the perfect crystal, and the semilocal search for the defect's structures."]}}